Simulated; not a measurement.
{"formula": "Co6RhIr", "space_group": "P-6m2", "property": "orbital make-up of the electronic states", "method": {"name": "r²SCAN, with Löwdin's projections of the states", "program": "our DFT code", "known_error": "In our tests on 61 crystals, our DFT code and VASP agreed within 0.05 eV on a centre and 1 point on a share nine times in ten, but another choice of orbitals often changes a share by 10 to 60% of itself, and typically moves a centre by 0.1 eV, or by 0.3 for an early metal's d and 0.7 for a metal's p."}, "notes": ["Our DFT code projects the states on free atoms' orbitals, made orthogonal by Löwdin's method, and our own script averages over energy, so counts and shares are approximate.", "A shell's centre is the mean energy of the middle 80% of its filled states, over all its element's atoms, and its marks are the means around their 10% and 90% points. Its count includes its share of the bonds, so a formally empty shell has one too.", "Energies are from the Fermi level, and states are counted down to −12 eV. A shell may have gaps between its marks, so its centre is a mean and needn't be a level. Weight in a distant band can pull a mark far out, and the centre too.", "Densities of states are of both spins, and are converged to about 5%, except beside narrow peaks and in dips. Those at the Fermi level are averaged over about 0.1 eV, so beside a steep edge they take in its tail.", "The rest of the states lies in shells that aren't named, such as most elements' outer s, or in no orbital, as between the atoms. Most metals' empty p shells aren't projected on, so their neighbours' counts and shares take in part of that weight.", "These states are calculated without spin–orbit coupling, which would split Ir 5d.", "The remaining notes are on the crystal's structure and ground state.", "r²SCAN puts the magnetic metals Cr, Fe and Co too low in energy beside many of their compounds, so one that has been made can seem unstable, most of all where that element is among its competing phases.", "The magnetic orders were compared without spin–orbit coupling, which is strong on Rh and Ir, and can change which is lowest.", "r²SCAN can give a metal moments that are too large, or that the real one lacks, and can choose the wrong order."], "structure": {"cell": {"a": 5.136, "c": 4.103}, "sites": [["Co", "3j", 0.5052, 0.4948, 0], ["Co", "3k", 0.8286, 0.1714, 0.5], ["Rh", "1a", 0, 0, 0], ["Ir", "1d", "1/3", "2/3", 0.5]], "relaxed_in": "r²SCAN", "starting_structure": "a calculated one from the Alexandria database"}, "values": {"filled_shells": {"Co 3d": {"electrons_per_atom": 7.7, "centre_eV": -2.66, "lower_mark_eV": -4.9, "upper_mark_eV": -0.7}, "Rh 4d": {"electrons_per_atom": 8.4, "centre_eV": -3.01, "lower_mark_eV": -5.3, "upper_mark_eV": -0.8}, "Ir 5d": {"electrons_per_atom": 8.1, "centre_eV": -3.38, "lower_mark_eV": -5.6, "upper_mark_eV": -0.8}}, "states_at_the_fermi_level_per_eV_per_atom": 0.72, "mean_states_per_eV_per_atom_in_ranges_from_the_fermi_level": {"−1.5 to 0 eV": 1.55, "−0.3 to 0 eV": 0.8, "0 to 0.3 eV": 0.74, "0 to 1.5 eV": 0.98}, "shares_at_the_fermi_level_percent": {"Co 3d": 74, "Ir 5d": 7, "Rh 4d": 6, "the rest": 12}, "states_at_the_fermi_level_per_eV_per_atom_of_its_element": {"Co 3d": 0.71, "Rh 4d": 0.37, "Ir 5d": 0.41}}, "ground_state": {"method": "r²SCAN", "program": "our DFT code", "energy_above_hull_meV_per_atom": 14, "magnetic_order": "ferromagnetic"}, "notes_on_the_results": {"notes": ["Within 1.5 eV of the Fermi level the density of states, per eV and atom and averaged over about 0.1 eV, is highest (2.01) at −1.20 eV. It stays above half of that from −1.98 to −0.33 eV, which reaches beyond those 1.5 eV. Within 1.5 eV of the Fermi level it is lowest (0.69) at +0.45 eV."]}, "run_times": {"this_property": ["Our DFT code, r²SCAN single point with density of states (8 atoms, 576 k-points, 3,600-point k-mesh for the density of states, spin-polarised): 49 s on 16 vCPUs (AMD EPYC)."]}}